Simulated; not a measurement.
{"formula": "Ca2Pt3Al9", "space_group": "Cmcm", "property": "orbital make-up of the electronic states", "method": {"name": "r²SCAN, with Löwdin's projections of the states", "program": "our DFT code", "known_error": "In our tests on 61 crystals, our DFT code and VASP agreed within 0.05 eV on a centre and 1 point on a share nine times in ten, but another choice of orbitals often changes a share by 10 to 60% of itself, and typically moves a centre by 0.1 eV, or by 0.3 for an early metal's d and 0.7 for a metal's p."}, "notes": ["Our DFT code projects the states on free atoms' orbitals, made orthogonal by Löwdin's method, and our own script averages over energy, so counts and shares are approximate.", "A shell's centre is the mean energy of the middle 80% of its filled states, over all its element's atoms, and its marks are the means around their 10% and 90% points. Its count includes its share of the bonds, so a formally empty shell has one too.", "Energies are from the Fermi level, and states are counted down to −12 eV, or −17 for Al 3p. A shell may have gaps between its marks, so its centre is a mean and needn't be a level. Weight in a distant band can pull a mark far out, and the centre too.", "Densities of states are of both spins, and are converged to about 5%, except beside narrow peaks and in dips. Those at the Fermi level are averaged over about 0.1 eV, so beside a steep edge they take in its tail.", "The rest of the states lies in shells that aren't named, such as most elements' outer s, or in no orbital, as between the atoms. Most metals' empty p shells aren't projected on, so their neighbours' counts and shares take in part of that weight.", "The empty d shell of Ca is projected on for the shares, and not for the counts.", "The d shell of Ca is wide enough to take in part of the neighbours' states, so its weight at the Fermi level can be too high.", "These states are calculated without spin–orbit coupling, which would split Pt 5d."], "structure": {"cell": {"a": 13.11, "b": 7.624, "c": 9.483}, "sites": [["Ca", "8g", 0.163, 0.1666, 0.25], ["Pt", "4a", 0, 0, 0], ["Pt", "8e", 0.329, 0, 0], ["Al", "4c", 0, 0.8689, 0.25], ["Al", "8f", 0, 0.3334, 0.0556], ["Al", "8g", 0.1023, 0.5578, 0.25], ["Al", "16h", 0.167, 0.1677, 0.5754]], "relaxed_in": "r²SCAN", "starting_structure": "a measured one from the Crystallography Open Database"}, "values": {"filled_shells": {"Pt 5d": {"electrons_per_atom": 9.0, "centre_eV": -4.6, "lower_mark_eV": -6.0, "upper_mark_eV": -2.8}, "Al 3p": {"electrons_per_atom": 2.3, "centre_eV": -3.74, "lower_mark_eV": -8.0, "upper_mark_eV": -0.8}}, "states_at_the_fermi_level_per_eV_per_atom": 0.15, "mean_states_per_eV_per_atom_in_ranges_from_the_fermi_level": {"−1.5 to 0 eV": 0.33, "−0.3 to 0 eV": 0.19, "0 to 0.3 eV": 0.12, "0 to 1.5 eV": 0.14}, "shares_at_the_fermi_level_percent": {"Al 3p": 50, "Ca 3d": 23, "Pt 5d": 9, "the rest": 18}, "states_at_the_fermi_level_per_eV_per_atom_of_its_element": {"Ca 3d": 0.25, "Pt 5d": 0.065, "Al 3p": 0.12}}, "ground_state": {"method": "r²SCAN", "program": "our DFT code", "energy_above_hull_meV_per_atom": 0, "magnetic_order": "none"}, "notes_on_the_results": {"notes": ["Within 1.5 eV of the Fermi level the density of states, per eV and atom and averaged over about 0.1 eV, is highest (0.61) at +1.45 eV. Within 1.5 eV of the Fermi level it is lowest (0.009) at +1.05 eV."]}, "run_times": {"this_property": ["Our DFT code, r²SCAN single point with density of states, 2 runs (28 atoms, 144 k-points, 700-point k-mesh for the density of states): 63 to 65 s each on 16 vCPUs (AMD EPYC).", "Of these, the runs added for the analysis of the shells (methods run: r²SCAN) used 17 vCPU-minutes.", "Of these, the runs added for the analysis of the Fermi level (methods run: r²SCAN) used 17 vCPU-minutes.", "A calculation may also rest on runs that weren't added for it."]}}